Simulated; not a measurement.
{"material": "amorphous Sn₅₂Ga₂₉Mg₁₉ oxide", "nominal_atomic_percent": {"Ga": 10.88, "Mg": 7.13, "O": 62.48, "Sn": 19.51}, "how_its_cells_were_made": "The learned potential PET-MAD-S 1.6 cooled 6 melts of about 99 atoms (starting temperature 3200 to 3800 K) at 71 to 83 K/ps, with its pressure corrected to DFT's, to 45% of their starting temperature, and then to 300 K in a few ps. VASP, in r²SCAN+rVV10 without spin, then relaxed each glass's atoms and volume at 0 K. Springs kept the hot anions from pairing. So fast a quench leaves more disorder than a real glass has, and the composition may really crystallise or unmix.", "cell": "Number 5 of 6. One cell's values scatter about the glass's.", "atoms_in_the_cell": {"Ga": 10, "Mg": 7, "O": 60, "Sn": 19}, "structure": {"method": "A learned potential's quench, last relaxed in r²SCAN+rVV10 by our DFT code.", "cubic_cell_side_angstrom": 10.494, "positions_angstrom": {"Ga": [[10.25, 6.7, 3.55], [4.48, 9.77, 1.83], [4.62, 2.81, 1.62], [4.47, 5.99, 1.33], [10.0, 2.21, 2.51], [0.92, 4.21, 8.73], [9.29, 1.78, 8.11], [4.7, 3.54, 4.89], [10.06, 3.74, 5.56], [2.1, 1.36, 0.84]], "Mg": [[4.64, 6.82, 6.49], [7.23, 3.99, 7.26], [8.76, 9.82, 2.51], [7.13, 2.2, 3.79], [3.72, 0.89, 4.11], [9.57, 0.86, 4.99], [1.15, 9.62, 2.23]], "O": [[5.87, 3.18, 0.18], [5.48, 3.12, 7.76], [1.96, 8.49, 3.56], [6.65, 0.02, 8.8], [0.08, 2.07, 6.57], [8.48, 2.73, 1.57], [0.34, 7.03, 5.26], [7.25, 8.57, 2.66], [8.19, 7.86, 8.04], [7.52, 4.89, 9.01], [4.18, 0.78, 7.71], [0.55, 4.71, 7.0], [7.9, 2.05, 6.79], [5.16, 10.27, 0.23], [8.99, 5.77, 0.61], [6.44, 4.05, 4.46], [6.15, 9.8, 6.34], [2.88, 8.98, 9.0], [8.16, 10.37, 0.7], [4.49, 7.89, 1.77], [2.96, 0.33, 2.22], [10.33, 0.46, 2.99], [1.15, 2.76, 1.77], [2.34, 0.28, 5.49], [10.04, 3.22, 9.3], [2.58, 3.48, 8.38], [5.9, 1.53, 2.18], [9.52, 10.44, 8.46], [5.68, 7.24, 4.59], [3.42, 5.9, 2.95], [1.15, 4.37, 4.5], [0.96, 10.49, 0.48], [3.35, 8.01, 5.67], [8.63, 4.83, 6.05], [0.67, 5.66, 2.27], [5.37, 1.77, 5.06], [3.04, 6.13, 7.53], [4.6, 5.76, 9.76], [10.17, 9.61, 5.54], [1.18, 5.73, 9.66], [8.04, 7.75, 5.29], [3.02, 2.94, 5.85], [7.09, 7.75, 10.39], [0.85, 8.37, 7.5], [5.1, 7.85, 8.28], [3.71, 2.98, 3.27], [3.63, 2.02, 0.12], [10.06, 8.33, 9.96], [7.82, 0.27, 4.09], [10.01, 8.06, 2.21], [8.52, 5.97, 3.36], [3.48, 4.36, 1.02], [1.53, 0.99, 8.69], [4.06, 5.22, 5.35], [6.31, 5.83, 6.89], [2.13, 7.6, 0.55], [9.3, 2.7, 4.17], [4.79, 9.67, 3.69], [7.88, 2.17, 9.46], [6.19, 5.52, 1.69]], "Sn": [[6.74, 1.22, 0.32], [8.43, 3.88, 10.44], [7.59, 6.86, 1.74], [2.32, 4.85, 6.16], [0.89, 9.68, 9.14], [8.25, 9.27, 9.53], [6.05, 1.23, 6.91], [6.65, 9.16, 4.54], [6.63, 6.62, 8.74], [2.87, 6.94, 9.29], [4.74, 9.72, 8.81], [2.16, 4.34, 2.69], [7.24, 5.84, 4.97], [1.59, 8.9, 5.52], [3.83, 7.69, 3.73], [9.53, 8.0, 6.55], [0.28, 6.83, 0.65], [4.34, 3.6, 9.37], [2.26, 1.59, 7.02]]}}, "density": {"method": "The volume that VASP's r²SCAN+rVV10 gave after the learned potential's quench.", "known_error": "It was 4% from the measured density (root mean square) in 45 oxide glasses and dense films.", "g_per_cm3": 5.87}, "thermal_conductivity": {"method": "Calculated by the harmonic theory of Allen and Feldman, in r²SCAN+rVV10 without spin, by our plane-wave PAW DFT code. That relaxed the cell's atoms again at its volume, to 0.003 eV/Å, and found its force constants by perturbation theory, at 500 eV and Γ. They were interpolated to 4×4×4 wavevectors, with the long-ranged forces of the Born charges. A mode's diffusivity sums its couplings to the others by the heat flux, and we gave that sum's delta function a Gaussian's standard deviation of 1.2 meV, which is four spacings of the lower half of the modes. The modes have Bose–Einstein statistics, and the structure is frozen at every temperature. Anharmonicity, the long free paths of sound waves, any electrons' heat and a film's interfaces are left out.", "known_error": "It usually reads low, and it failed its check on films. For about 55 bulk oxide glasses at room temperature, it gave a median 0.8 of the measured value, and 0.65 to 1.1 for eight in ten. About a quarter of those were measured as diffusivities, which we multiplied by our own heat capacities. For 19 oxide and nitride films the median was 0.8 too, but that range was 0.5 to 1.6, and it predicted the changes between one laboratory's films no better than assuming none. In–Zn and In–Ga–Zn oxides read 0.45 to 0.75, and no oxide of Hf or Zr could be checked. Other temperatures are nearly unchecked, and the cold values can be much lower still, as Si₃N₄'s was at 100 K.", "at_300_k_w_per_m_k": 0.873, "along_x_y_and_z_at_300_k_w_per_m_k": [0.901, 0.861, 0.857], "by_temperature_w_per_m_k": {"100 K": 0.452, "150 K": 0.62, "200 K": 0.736, "250 K": 0.817, "300 K": 0.873, "400 K": 0.942, "500 K": 0.98, "600 K": 1.0}}, "dielectric_response": {"method": "Perturbation theory in r²SCAN+rVV10 by our DFT code, on a shifted 2×2×2 mesh, with the ions' part from the harmonic modes at Γ. One soft mode can dominate that part in a cell.", "known_error": "These weren't themselves checked against measurements. In 356 oxide cells both constants were a median 2% above those of a method in VASP, whose static constant erred by about 25% against measured oxides. That one was 1.6 to 1.8 times too high for five of nine films with much La or Zr, and only 0.4 to 0.6 of the four highest measured constants, those of Nb₂O₅, SrTa₂O₆, LaLuO₃ and a bismuth borate.", "electronic_dielectric_constant": 3.97, "static_dielectric_constant": 14.5, "mean_born_charges_e": {"Ga": 3.0, "Mg": 2.17, "O": -2.03, "Sn": 4.04}}, "run_times": ["r²SCAN+rVV10 relaxation, perturbation theory with a field and Allen–Feldman sums in our DFT code (96 atoms): 540 s on 16 vCPUs (AMD EPYC)."]}